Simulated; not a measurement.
{"formula": "ScMnRh6", "space_group": "P4/mmm", "property": "relaxed structure and formation energy", "method": {"name": "r²SCAN", "program": "dft", "known_error": "On magnetic metals in our tests, it missed measured formation enthalpies by 0.08 eV per atom and volumes by 2% on average. Its competing phases and elements may have used any of our builds. Put on one zero, their energies agreed within 0.13 meV per atom in nine of ten, but about one magnetic run in fifty ended in another state."}, "notes": ["A learned potential took the relaxation's first steps, and DFT finished it. No distortion of lower symmetry was looked for, except any that an order of spins or orbitals brings, so the crystal may be unstable against one.", "The hull is built from a list of measured and predicted phases of these elements, in the same method. Most of those were relaxed by a learned potential and then loosely by DFT, which in a few left the potential's cell as it was.", "In our tests the cohesive energies of 22 transition metals missed by 0.4 eV per atom on average, and a compound carries its elements' errors in proportion.", "The states at the Fermi level are averaged over about 0.1 eV.", "A label such as Rh1 counts that element's sites, in the structure's order.", "The formation energy is relative to hcp Sc (ferromagnetic in r²SCAN, unlike the real metal; the moments lower that metal by about 40 meV per Sc atom), antiferromagnetic δ-Mn (lower in r²SCAN than its usual form) and fcc Rh.", "Our list of phases has no other structure of this formula, so none was compared.", "r²SCAN can give a metal moments that are too large, or that the real one lacks, and can choose the wrong order."], "structure": {"cell": {"a": 5.453, "c": 3.84}, "sites": [["Sc", "1a", 0, 0, 0], ["Mn", "1c", 0.5, 0.5, 0], ["Rh", "2f", 0, 0.5, 0], ["Rh", "4k", 0.2565, 0.2565, 0.5]], "relaxed_in": "r²SCAN", "before_relaxation": {"source": "a calculated one from the Alexandria database", "space_group": "P4/mmm", "cell": {"a": 5.498, "c": 3.86}, "sites": [["Sc", "1a", 0, 0, 0], ["Mn", "1c", 0.5, 0.5, 0], ["Rh", "2f", 0, 0.5, 0], ["Rh", "4k", 0.2589, 0.2589, 0.5]]}}, "values": {"formation_energy_eV_per_atom": -0.425, "energy_above_hull_meV_per_atom": 24, "cohesive_energy_eV_per_atom": 5.41, "band_gap_eV": 0.0, "states_at_fermi_level_per_eV_per_atom": 0.81, "unenhanced_sommerfeld_coefficient_mJ_per_K2_per_mol_of_atoms": 1.91, "density_g_per_cm3": 10.43, "volume_Å3_per_atom": 14.28, "magnetic_order": "antiferromagnetic", "kind_of_order_is_decided_in_this_method": true, "net_moment_μB_per_formula_unit": 0.0, "dimensions_of_bonding": 3, "is_polar": false, "nearest_neighbours_Å": {"Rh–Rh": 2.66, "Mn–Rh": 2.69, "Sc–Rh": 2.73}, "neighbours": {"Sc": "12 Rh (4 at 2.73 and 8 at 2.76 Å) [cuboctahedron]", "Mn": "12 Rh (8 at 2.69 and 4 at 2.73 Å) [cuboctahedron]", "Rh1": "8 Rh at 2.72 Å, 2 Sc at 2.73 Å and 2 Mn at 2.73 Å [cuboctahedron]", "Rh2": "8 Rh (2 at 2.66, 4 at 2.72 and 2 at 2.80 Å), 2 Mn at 2.69 Å and 2 Sc at 2.76 Å [cuboctahedron]"}, "shortest_distances_of_other_pairs_Å": {"Sc–Sc": 3.84, "Mn–Mn": 3.84, "Sc–Mn": 3.86}, "lowest_mixture_of_other_formulas": [{"formula": "ScRh7", "space_group": "Fm-3m", "share_of_atoms": 0.5, "formation_energy_eV_per_atom": -0.364, "structure_is_from": "Alexandria"}, {"formula": "MnRh", "space_group": "Pm-3m", "share_of_atoms": 0.25, "formation_energy_eV_per_atom": -0.42, "structure_is_from": "the Materials Project"}, {"formula": "ScRh3", "space_group": "Pm-3m", "share_of_atoms": 0.25, "formation_energy_eV_per_atom": -0.646, "structure_is_from": "the Materials Project"}], "energy_above_that_mixture_meV_per_atom": 24}, "run_times": {"relaxation_and_ground_state": ["The learned potential PET-OMat, first guess at the structure, which DFT may not use (8 atoms): 11 s on 4 vCPUs (AMD EPYC).", "r²SCAN single point, 8 runs (spin-polarised): from 7 s (8 atoms, 72 k-points) to 29 s (8 atoms, 784 k-points) on 4 vCPUs (AMD EPYC), summing to 2.2 min.", "r²SCAN single point, 3 runs (16 atoms, spin-polarised): from 13 s (192 k-points, light settings) to 18 s (400 k-points) on 16 vCPUs (AMD EPYC), summing to 47 s.", "r²SCAN relaxation, 3 runs (spin-polarised): from 10 s (8 atoms, 320 k-points, 5 steps) to 28 s (16 atoms, 400 k-points, 4 steps) on 16 vCPUs (AMD EPYC), summing to 55 s.", "r²SCAN single point with band energies (16 atoms, 400 k-points, bands at 118 k-points, spin-polarised): 37 s on 16 vCPUs (AMD EPYC).", "Together these used 47 vCPU-minutes."]}}